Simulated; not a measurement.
{"formula": "BaIn2P2", "space_group": "P2_1/m", "property": "surface energy and band edges", "of": {"face": "(1 0 0)", "termination": "In, with P at 0.31 Å beneath it as cut"}, "method": {"name": "r²SCAN+rVV10 on a slab, with HSE06 for the band edges that are marked so", "program": "dft", "known_error": "In our tests on ten faces, ionisation energies were on average 0.4 eV off in HSE06 and 0.8 in r²SCAN, and up to 1.1 and 1.7 too low (MgO), and seven faces' affinities 0.3 and 0.4 eV off on average, and up to 0.9 and 1.2; the surface energy is untested."}, "notes": ["The cut breaks 7.3 Ba–P (3.24 Å), 3.7 In–In (2.76 Å) and 3.7 In–P (2.68 Å) bonds per nm², for the two new faces together.", "The slab is bare and stoichiometric. A learned potential (PET-OMat) chose its cut and starting positions, from which r²SCAN+rVV10 relaxed it, with its middle held. A reconstruction may have been missed."], "caution": "Some of these results are doubtful; see the notes after them.", "values": {"surface_energy_J_per_m2": 0.91, "ionisation_energy_eV": 4.55, "electron_affinity_eV": 3.86, "ionisation_energy_hse06_eV": 4.65, "electron_affinity_hse06_eV": 3.69, "gap_at_face_eV": 0.69, "tensile_surface_stress_averaged_over_directions_N_per_m": 0.8, "outer_atoms_move_out_from_slab_middle_A": {"In": -0.51}}, "structure": {"cell": {"a": 10.015, "b": 4.187, "c": 13.033, "beta": 95.31}, "sites": [["Ba", "2e", 0.0525, 0.25, 0.344], ["Ba", "2e", 0.66, 0.25, 0.9106], ["In", "2e", 0.0525, 0.25, 0.9041], ["In", "2e", 0.2724, 0.25, 0.7828], ["In", "2e", 0.4541, 0.25, 0.3365], ["In", "2e", 0.6872, 0.25, 0.467], ["P", "2e", 0.1079, 0.25, 0.1053], ["P", "2e", 0.1755, 0.25, 0.5888], ["P", "2e", 0.5773, 0.25, 0.1629], ["P", "2e", 0.7036, 0.25, 0.6669]], "relaxed_in": "r²SCAN+rVV10", "starting_structure": "a measured one from the Crystallography Open Database", "slab": {"atoms": 60, "thickness_A": 29.9, "surface_cell": {"a": 4.19, "b": 13.03, "gamma": 90.0}}}, "ground_state": {"method": "r²SCAN+rVV10", "program": "dft", "energy_above_hull_meV_per_atom": 0, "magnetic_order": "none"}, "notes_on_the_results": {"notes": ["Relaxing forms new In–P bonds of 2.74 Å in place of severed ones.", "It moves In atoms by up to 1.1 Å, so the values are of a face that has rearranged, and may no longer end as it was cut.", "The remaining notes are on the crystal's structure and ground state.", "Learned potentials relaxed some other structures of this formula and put them higher, and DFT didn't calculate them, so one may still be lower.", "At its size, the gap in r²SCAN+rVV10 is typically 20 to 40% too narrow, by our tests, and can be under half the real one."]}, "run_times": {"this_property": ["The learned potential PET-OMat, first guess at the structure, which DFT may not use (20 atoms): 8 s on 4 vCPUs (Intel Xeon).", "The learned potential PET-OMat, screening and relaxations of candidate slabs, 3 runs (at most 128 atoms): from 68 s (1 face) to 5.4 min (13 faces) on 16 vCPUs (AMD EPYC), summing to 8.5 min.", "r²SCAN+rVV10 relaxation in a fixed cell, 6 runs (cell with vacuum): from 15 s (20 atoms, 18 k-points, 5 steps) to 80 s (60 atoms, 12 k-points, 6 steps) on 16 vCPUs (AMD EPYC), summing to 4.8 min.", "r²SCAN+rVV10 single point, 11 runs: from 10 s (20 atoms, 63 k-points) to 65 s (60 atoms, 14 k-points, cell with vacuum) on 16 vCPUs (AMD EPYC), summing to 4.8 min.", "r²SCAN+rVV10 single point (20 atoms, 8 k-points, cell with vacuum): 23 s on 4 vCPUs (AMD EPYC).", "r²SCAN+rVV10 single point with band energies, 5 runs: from 6 s (20 atoms, 36 k-points, bands at 1 k-point) to 92 s (60 atoms, 21 k-points, bands at 21 k-points, cell with vacuum) on 16 vCPUs (AMD EPYC), summing to 4.0 min.", "HSE06 single point with band energies (20 atoms, 30 k-points, bands at 4 k-points): 38 s on 32 vCPUs (AMD EPYC).", "HSE06 single point, 3 runs (8 k-points, cell with vacuum): from 7.4 min (20 atoms) to 2.5 h (40 atoms) on 16 vCPUs (AMD EPYC), summing to 3.7 h.", "Together these used 65 vCPU-hours.", "These runs were for 3 cuts of its faces together."]}}